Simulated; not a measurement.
{"formula": "Sr2CuAgSb2", "space_group": "P-6m2", "property": "electric field gradients and quadrupole couplings", "method": {"name": "r²SCAN+rVV10", "program": "dft", "known_error": "In our tests on 74 crystals, 83 quadrupole couplings of various elements lay typically 10% from the measured ones, and within 25% four times in five, though small ones can be far off."}, "notes": ["The gradients are for atoms at rest. Vzz is the tensor's principal value of largest size. A coupling is the size of eQVzz/h, for the isotope's tabulated quadrupole moment Q (Stone, IAEA, INDC(NDS)-0833, 2021). A site's number counts its element's sites in the structure's order.", "Spin–orbit coupling is left out, which can move the gradients at and beside Sb. In our tests it moved some heavy elements' by next to nothing, and Bi's in Bi₂Se₃ by over half.", "The remaining notes are on the crystal's structure and ground state.", "With spin–orbit coupling a gap in r²SCAN+rVV10 is usually too narrow, so it needn't be nearer the real one than the gap without."], "caution": "The crystal's structure or ground state is in some doubt; see the notes after the results.", "structure": {"cell": {"a": 4.641, "c": 8.671}, "sites": [["Sr", "2g", 0, 0, 0.248], ["Cu", "1c", "1/3", "2/3", 0], ["Ag", "1f", "2/3", "1/3", 0.5], ["Sb", "1d", "1/3", "2/3", 0.5], ["Sb", "1e", "2/3", "1/3", 0]], "relaxed_in": "r²SCAN+rVV10", "starting_structure": "a calculated one from the Open Quantum Materials Database"}, "values": {"sites": {"Sr": {"Vzz_1e21_V_per_m2": -0.3, "asymmetry": 0.0, "isotope": "87Sr", "quadrupole_coupling_size_MHz": 2.21, "highest_NQR_line_MHz": 0.369}, "Cu": {"Vzz_1e21_V_per_m2": 6.48, "asymmetry": 0.0, "Vzz_axis": "along c", "isotope": "63Cu", "quadrupole_coupling_size_MHz": 34.5, "highest_NQR_line_MHz": 17.2}, "Ag": {"Vzz_1e21_V_per_m2": 19.2, "asymmetry": 0.0}, "Sb1": {"Vzz_1e21_V_per_m2": -8.2, "asymmetry": 0.0, "isotope": "121Sb", "quadrupole_coupling_size_MHz": 108, "highest_NQR_line_MHz": 32.3}, "Sb2": {"Vzz_1e21_V_per_m2": -11.9, "asymmetry": 0.0, "isotope": "121Sb", "quadrupole_coupling_size_MHz": 157, "highest_NQR_line_MHz": 47.0}}}, "ground_state": {"method": "r²SCAN+rVV10", "program": "dft", "energy_above_hull_meV_per_atom": 21, "magnetic_order": "none"}, "notes_on_the_results": {"notes": ["By Löwdin's projections, Cu's d orbitals hold 9.81 electrons, and dxy + dx²−y² − (dxz + dyz)/2 − dz² is −0.04, with z along the axis of Vzz. These counts move charge from anions to cations, so they compare only between sites with like neighbours, and to about 0.03 electron. A positive imbalance makes Vzz more positive, but uneven p orbitals, which aren't counted, often outweigh it.", "The remaining notes are on the crystal's structure and ground state.", "The crystal's relaxation began in space group P3m1 with 6 atoms in the primitive cell, and ended within 0.03 Å of the higher symmetry of space group P-6m2.", "In r²SCAN+rVV10, a gap as narrow as this crystal's is often half the real one, or less."]}, "run_times": {"this_property": ["r²SCAN+rVV10 single point with electric field gradients (6 atoms, 288 k-points): 21 s on 4 vCPUs (AMD EPYC).", "r²SCAN+rVV10 single point (6 atoms, 288 k-points): 26 s on 4 vCPUs (AMD EPYC).", "Together these used 3.1 vCPU-minutes."]}}